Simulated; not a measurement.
{"formula": "LaTeF", "space_group": "P-6m2", "property": "dielectric response", "method": {"name": "r²SCAN perturbation theory, at 0 K", "program": "dft", "known_error": "In our tests against measurements, in r²SCAN, electronic permittivities of main-group and closed-shell compounds were typically 4% too high (65 crystals), and static ones under 20 were 4% off (85, mostly measured at room temperature)."}, "notes": ["In our tests on crystals that have gaps under 1.5 eV and no Pb or Bi, the electronic permittivity was up to 40% off.", "The indices and the reflectance, at normal incidence, hold well below the gap and above the vibrations, and the polarisability is by Clausius and Mossotti's relation. A single permittivity is a mean over directions, and the single index and the reflectance follow from the mean electronic permittivity. The principal indices are listed lowest first, and the birefringence is their spread.", "Tensors have x along a and y in the plane of a and b, and a Born tensor is that of the atom at its site's listed position, with a row for each direction of the field.", "The listed frequencies are harmonic, at Γ and transverse, with each degenerate set given once. Stability away from Γ wasn't calculated.", "The static permittivity is for a cell that keeps its shape, so it leaves out any part from a piezoelectric strain.", "The values leave out spin–orbit coupling.", "The remaining notes are on the crystal's structure and ground state.", "With spin–orbit coupling a gap in r²SCAN is usually too narrow, so it needn't be nearer the real one than the gap without."], "caution": "Some of these results are doubtful; see the notes after them.", "structure": {"cell": {"a": 4.307, "c": 4.554}, "sites": [["La", "1a", 0, 0, 0], ["Te", "1d", "1/3", "2/3", 0.5], ["F", "1e", "2/3", "1/3", 0]], "relaxed_in": "r²SCAN", "starting_structure": "a calculated one from the Alexandria database"}, "values": {"static_permittivity": 17.6, "electronic_permittivity": 7.06, "ionic_permittivity": 10.5, "refractive_index": 2.66, "principal_refractive_indices": [2.61, 2.61, 2.746], "birefringence": 0.136, "reflectance_below_the_gap": 0.205, "electronic_polarisability_Å3_per_formula_unit": 11.7, "static_permittivity_tensor": [[16.2, 0, 0], [0, 16.2, 0], [0, 0, 20.3]], "electronic_permittivity_tensor": [[6.81, 0, 0], [0, 6.81, 0], [0, 0, 7.54]], "born_charges_e": [{"site": "La", "mean": 4.31, "tensor": [[4.22, 0, 0], [0, 4.22, 0], [0, 0, 4.51]]}, {"site": "Te", "mean": -2.37, "tensor": [[-2.01, 0, 0], [0, -2.01, 0], [0, 0, -3.1]]}, {"site": "F", "mean": -1.94, "tensor": [[-2.2, 0, 0], [0, -2.2, 0], [0, 0, -1.41]]}], "infrared_active_frequencies_cm-1": [112, 122, 212, 251], "permittivity_that_each_adds": [4.09, 3.93, 0.33, 2.15], "other_optical_frequencies_cm-1": [], "highest_polar_longitudinal_frequency_cm-1": 312}, "ground_state": {"method": "r²SCAN", "program": "dft", "energy_above_hull_meV_per_atom": 0, "magnetic_order": "none"}, "notes_on_the_results": {"notes": ["The k-mesh may be coarse for the vibrations. It wasn't refined further, since a small error in their forces would change the static permittivity by under 4%.", "The least direct gap is only 1.06 eV in r²SCAN, whose gaps are usually too narrow, so the electronic permittivity and the figures that grow with it may be too large. In our tests r²SCAN's ε∞ was 7% above measurement in GaAs, but 29% in Cu₂O, whose band edge has d states.", "Of the 10.5 that the ions add to the mean permittivity, 4.09 comes from the vibration at 112 cm⁻¹ (kinetic energy 54% Te and 46% La), 3.93 from that at 122 cm⁻¹ (51% La and 47% Te) and 2.15 from that at 251 cm⁻¹ (93% F). The polar vibrations' mean frequency, weighted by what each adds and taken over inverse squares, is 129 cm⁻¹.", "The lowest optical vibration's kinetic energy is 54% Te and 46% La, and the highest one's 93% F.", "The remaining notes are on the crystal's structure and ground state.", "At its size, the gap in r²SCAN is typically 20 to 40% too narrow, by our tests, and can be under half the real one."]}, "run_times": {"this_property": ["r²SCAN DFPT Γ-point phonons, permittivity and Born charges with their ground state (3 atoms, 7×7×7 k-mesh, 11×11×11 k-mesh for the density and further k-points of its own for the field's response): 23 s on 4 vCPUs (AMD EPYC)."]}}